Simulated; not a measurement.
{"formula": "Ca7Pt4Sn13", "space_group": "P4/m", "property": "electric field gradients and quadrupole couplings", "method": {"name": "r²SCAN", "program": "dft", "known_error": "These runs use's own PAW data, which differ from the ground state's."}, "notes": ["The gradients are for atoms at rest. Vzz is the tensor's principal value of largest size. A coupling is the size of eQVzz/h, for the isotope's tabulated quadrupole moment Q (Stone, IAEA, INDC(NDS)-0833, 2021). A site's number counts its element's sites in the structure's order.", "Spin–orbit coupling is left out, which can move the gradients at and beside Pt and Sn. In our tests it moved some heavy elements' by next to nothing, and Bi's in Bi₂Se₃ by over half.", "We haven't compared a gradient at Pt with measurement, so the known error doesn't cover it."], "caution": "Some of these results are doubtful; see the notes after them.", "values": {"sites": {"Ca1": {"Vzz_1e21_V_per_m2": 0.7, "asymmetry": 0.0, "isotope": "43Ca", "quadrupole_coupling_size_MHz": 0.686, "highest_NQR_line_MHz": 0.147}, "Ca2": {"Vzz_1e21_V_per_m2": -0.54, "asymmetry": 0.99, "isotope": "43Ca", "quadrupole_coupling_size_MHz": 0.528, "highest_NQR_line_MHz": 0.101}, "Ca3": {"Vzz_1e21_V_per_m2": 1.02, "asymmetry": 0.72, "isotope": "43Ca", "quadrupole_coupling_size_MHz": 1.0, "highest_NQR_line_MHz": 0.203}, "Pt": {"Vzz_1e21_V_per_m2": -7.66, "asymmetry": 0.3, "Vzz_axis": "at right angles to c (towards a neighbouring Sn)"}, "Sn1": {"Vzz_1e21_V_per_m2": -21.5, "asymmetry": 0.0}, "Sn2": {"Vzz_1e21_V_per_m2": -13.3, "asymmetry": 0.6}, "Sn3": {"Vzz_1e21_V_per_m2": 15.0, "asymmetry": 0.41}, "Sn4": {"Vzz_1e21_V_per_m2": 21.7, "asymmetry": 0.0}}}, "structure": {"cell": {"a": 11.405, "c": 4.693}, "sites": [["Ca", "1a", 0, 0, 0], ["Ca", "2f", 0, 0.5, 0.5], ["Ca", "4k", 0.3302, 0.3313, 0.5], ["Pt", "4j", 0.1211, 0.7208, 0], ["Sn", "1c", 0.5, 0.5, 0], ["Sn", "4j", 0.1131, 0.2899, 0], ["Sn", "4j", 0.2231, 0.5115, 0], ["Sn", "4k", 0.0724, 0.817, 0.5]], "relaxed_in": "r²SCAN", "starting_structure": "a guess, made by putting other elements into another crystal's structure, and relaxing or resizing it with learned potentials"}, "ground_state": {"method": "r²SCAN", "program": "dft", "energy_above_hull_meV_per_atom": 32, "magnetic_order": "none"}, "notes_on_the_results": {"notes": ["By Löwdin's projections in the DFT code, Pt's d orbitals hold 9.08 electrons, and dxy + dx²−y² − (dxz + dyz)/2 − dz² is −0.08, with z along the axis of Vzz. These counts move charge from anions to cations, so they compare only between sites with like neighbours, and to about 0.03 electron. A positive imbalance makes Vzz more positive, but uneven p orbitals, which aren't counted, often outweigh it.", "The gradient at Pt is what is left of large parts that cancel.", "At Ca1, Ca2, Ca3, Sn1, Sn2, Sn3 and Sn4, a coarser mesh of k-points may change the gradient by up to a quarter, or by 0.04 × 10²¹ V/m² where it is small.", "Where the asymmetry is near 1, Vzz's sign and axis say little."]}, "run_times": {"this_property": ["r²SCAN single point with electric field gradients (24 atoms, 288 k-points): 61 s on 16 vCPUs (Intel Xeon).", "r²SCAN single point with electric field gradients on a coarser k-mesh as a check (24 atoms, 144 k-points): 2.6 min on 4 vCPUs (Intel Xeon).", "r²SCAN single point (24 atoms, 144 k-points): 69 s on 16 vCPUs (Intel Xeon).", "Together these used 45 vCPU-minutes."]}}